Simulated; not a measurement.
{"formula": "LiB2N2H11", "space_group": "P2_1/c", "property": "orbital make-up of the electronic states", "method": {"name": "r²SCAN+rVV10, with Löwdin's projections of the states", "program": "our DFT code", "known_error": "In our tests on 61 crystals, our DFT code and VASP agreed within 0.05 eV on a centre and 1 point on a share nine times in ten, but another choice of orbitals often changes a share by 10 to 60% of itself, and typically moves a centre by 0.1 eV, or by 0.3 for an early metal's d and 0.7 for a metal's p."}, "notes": ["Our DFT code projects the states on free atoms' orbitals, made orthogonal by Löwdin's method, and our own script averages over energy, so counts and shares are approximate.", "A shell's centre is the mean energy of the middle 80% of its filled states, over all its element's atoms, and its marks are the means around their 10% and 90% points. Its count includes its share of the bonds, so a formally empty shell has one too.", "What a shell has below the lowest energy that is counted, as in the 2s bands of N, O and F, is left out, so its count can be short.", "Energies are from the valence-band top, and states are counted down to −12 eV. A shell may have gaps between its marks, so its centre is a mean and needn't be a level. Weight in a distant band can pull a mark far out, and the centre too.", "The shares of the highest filled and the lowest empty state are means over any states that are degenerate with them. Those within 0.3 eV can differ, since a flatter band nearby can outweigh that state.", "The remaining notes are on the crystal's structure and ground state.", "The gap in r²SCAN+rVV10 is typically 20 to 30% too narrow, by our tests."], "caution": "Some of these results are doubtful; see the notes after them.", "values": {"filled_shells": {"B 2p": {"electrons_per_atom": 2.5, "centre_eV": -2.66, "lower_mark_eV": -5.1, "upper_mark_eV": -1.4}, "N 2p": {"electrons_per_atom": 4.3, "centre_eV": -5.44, "lower_mark_eV": -8.2, "upper_mark_eV": -0.8}, "H 1s": {"electrons_per_atom": 0.8, "centre_eV": -4.25, "lower_mark_eV": -8.1, "upper_mark_eV": -1.3}}, "shares_within_0.3_eV_of_the_valence_band_top_percent": {"N 2p": 59, "H 1s": 25, "B 2p": 10, "the rest": 7}, "shares_within_0.3_eV_of_the_conduction_band_bottom_percent": {"H 1s": 27, "B 2p": 23, "N 2p": 2, "the rest": 47}, "shares_of_the_highest_filled_state_percent": {"N 2p": 59, "H 1s": 24, "B 2p": 10, "the rest": 7}, "shares_of_the_lowest_empty_state_percent": {"H 1s": 25, "B 2p": 22, "N 2p": 3, "the rest": 50}}, "structure": {"cell": {"a": 6.765, "b": 14.346, "c": 5.021, "beta": 99.48}, "sites": [["Li", "4e", 0.0903, 0.0828, 0.1999], ["B", "4e", 0.0611, 0.587, 0.7746], ["B", "4e", 0.4291, 0.1445, 0.0994], ["N", "4e", 0.0038, 0.6516, 0.9945], ["N", "4e", 0.4554, 0.1237, 0.7967], ["H", "4e", 0.0828, 0.2055, 0.5883], ["H", "4e", 0.0827, 0.0367, 0.821], ["H", "4e", 0.1185, 0.6282, 0.5842], ["H", "4e", 0.129, 0.6834, 0.0942], ["H", "4e", 0.1971, 0.5344, 0.8751], ["H", "4e", 0.2746, 0.1891, 0.0933], ["H", "4e", 0.344, 0.0818, 0.7011], ["H", "4e", 0.4105, 0.5925, 0.7158], ["H", "4e", 0.419, 0.0707, 0.2159], ["H", "4e", 0.4278, 0.6893, 0.2921], ["H", "4e", 0.4528, 0.1842, 0.6884]], "relaxed_in": "r²SCAN+rVV10", "starting_structure": "a calculated one from the Materials Project"}, "ground_state": {"method": "r²SCAN+rVV10", "program": "our DFT code", "energy_above_hull_meV_per_atom": 42, "magnetic_order": "none"}, "notes_on_the_results": {"notes": ["The rest of the states lies in shells that aren't named, such as most elements' outer s, or in no orbital, as between the atoms. At the conduction-band bottom it is so large that the named shells are a poor description. Most metals' empty p shells aren't projected on, so their neighbours' counts and shares take in part of that weight."]}, "run_times": {"this_property": ["Our DFT code, r²SCAN+rVV10 single point with density of states (64 atoms, 60 k-points, 396-point k-mesh for the density of states): 61 s on 16 vCPUs (AMD EPYC)."]}}